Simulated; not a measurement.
{"material": "amorphous Ta₀.₉Si₀.₁O₂.₄₅ on GaN", "family": "amorphous insulators on GaN and silicon carbide", "design": {"channel": "GaN", "host": "Ta", "guest": "Si", "share": 0.1, "nitrogen": 0}, "what": "one cell of amorphous Ta₀.₉Si₀.₁O₂.₄₅", "formula": "Ta26O71Si3", "method": "Quenched from the melt with the learned potential PET-MAD, which also gave the vibrations, and relaxed with its cell in r²SCAN (our DFT code). The gap with vibrations is from one snapshot, so its difference from the gap at rest is noisy. A gap is at Γ. It passes over one filled level for every 20 anions, and up to as many empty ones that are spread over fewer than ten atoms. The optical permittivity is from r²SCAN in VASP.", "check_against_measurements": {"summary": "Barriers for holes were compared with 18 photoemission values from three groups, mostly of simple oxides on GaN. A change of insulator within one group's values was 0.63 eV off, against 1.03 eV for predicting no change, but among the metal oxides alone it was hardly better than predicting no change. Barriers for electrons failed the same check (1.6 eV off, no better than no change), and oxynitrides, the interface's own dipole and the other properties are unchecked.", "properties": {"barrier for holes": {"bar": "missed, with an error in a change of 0.63 eV, where 0.5 was allowed and predicting no change gives 1.03", "least_change_taken_as_resolved": "0.65 eV"}}, "failed": {"barrier for electrons": "an error in a change of 1.63 eV, against a bar of 0.50 and 1.60 for predicting no change"}}, "known_limit": "Against 12 measured cases on GaN and SiC, ten of this method's conduction edges were within about 0.8 eV, as often high as low. MgO's was about 3 eV too low, and that of an oxide of Al and Ti 1.5 eV too high. So a change in the barrier for electrons between insulators was no better than predicting none.", "caveats": ["By our own rule, a cell is partly crystallised if its cations' strongest Bragg peak is over half a perfect crystal's. Glassy ones have 0.15 to 0.4 of it, and some lie between.", "The hybrid's gaps of these glasses can miss those of real films by about 2 eV either way. Silica's is 9.9 eV against a measured 8.9 (Afanas'ev and Stesmans, 2000), and MgO's barriers on GaN are 2.3 eV for holes and 0.1 for electrons, against a measured 1.2 and 2.8 (Supardan and colleagues, 2019)."], "quench_ps": 14.1, "partly_crystallised": false, "density_g_cm3": 6.455, "optical_permittivity_zz": 3.877, "gap_ev": {"r2scan": 4.062, "hse06": 5.134, "dielectric_dependent_pbe0": 5.975, "dielectric_dependent_pbe0_with_vibrations": 5.533}, "cations": {"Si": {"anions_around": 4.0, "median_bond_angstrom": 1.631}, "Ta": {"anions_around": 5.5, "median_bond_angstrom": 1.942}}, "largest_force_left_ev_angstrom": 0.033, "structure_from_learned_potential": {"lattice_angstrom": [[11.507, 0.0, 0.0], [0.0, 11.507, 0.0], [0.0, 0.0, 11.507]], "sites_fractional": [["O", 0.9729, 0.0723, 0.5846], ["O", 0.5733, 0.92, 0.5423], ["O", 0.3482, 0.3742, 0.6718], ["Si", 0.0339, 0.8609, 0.8264], ["Ta", 0.6971, 0.6335, 0.7537], ["O", 0.8514, 0.0668, 0.8734], ["O", 0.0102, 0.1372, 0.2902], ["Ta", 0.544, 0.2109, 0.8264], ["O", 0.1252, 0.3246, 0.6292], ["O", 0.7938, 0.242, 0.0377], ["Ta", 0.6631, 0.7752, 0.4631], ["O", 0.5038, 0.0974, 0.704], ["O", 0.0157, 0.2653, 0.0608], ["Ta", 0.3692, 0.2036, 0.0854], ["O", 0.2171, 0.9832, 0.3003], ["O", 0.5009, 0.7246, 0.4743], ["O", 0.1036, 0.9423, 0.1181], ["O", 0.876, 0.0743, 0.1388], ["O", 0.5163, 0.3111, 0.3249], ["O", 0.4821, 0.0584, 0.3107], ["Ta", 0.76, 0.0747, 0.0041], ["Ta", 0.3086, 0.7162, 0.8454], ["O", 0.3907, 0.5351, 0.2535], ["O", 0.8974, 0.286, 0.684], ["O", 0.1615, 0.5393, 0.2031], ["O", 0.6207, 0.0945, 0.9153], ["O", 0.7424, 0.062, 0.3497], ["O", 0.384, 0.4464, 0.4804], ["Ta", 0.0263, 0.3802, 0.7519], ["O", 0.5472, 0.5566, 0.7253], ["Ta", 0.9494, 0.9037, 0.5541], ["O", 0.5186, 0.2198, 0.136], ["Ta", 0.4961, 0.4375, 0.6255], ["O", 0.5703, 0.3072, 0.6809], ["Si", 0.8275, 0.7828, 0.9891], ["Ta", 0.2581, 0.3375, 0.5312], ["Ta", 0.6105, 0.0713, 0.5851], ["O", 0.1053, 0.5696, 0.4769], ["O", 0.5984, 0.1734, 0.4646], ["Ta", 0.7811, 0.5978, 0.2188], ["O", 0.7502, 0.0909, 0.6668], ["O", 0.9796, 0.3612, 0.2777], ["Ta", 0.0492, 0.9823, 0.2746], ["Ta", 0.5697, 0.6274, 0.002], ["Ta", 0.0703, 0.4915, 0.3283], ["Ta", 0.9103, 0.2391, 0.1901], ["O", 0.928, 0.5763, 0.2931], ["O", 0.1322, 0.368, 0.8824], ["O", 0.9493, 0.9169, 0.7273], ["O", 0.1974, 0.1584, 0.986], ["O", 0.3505, 0.9652, 0.4931], ["O", 0.9511, 0.8037, 0.9251], ["O", 0.6551, 0.057, 0.1518], ["O", 0.4674, 0.5164, 0.0479], ["O", 0.6787, 0.5334, 0.9217], ["O", 0.732, 0.7391, 0.8914], ["O", 0.9058, 0.4098, 0.8802], ["Ta", 0.3325, 0.0796, 0.3618], ["Ta", 0.1322, 0.6532, 0.6187], ["O", 0.1032, 0.9734, 0.8758], ["O", 0.9113, 0.8872, 0.2618], ["Ta", 0.3045, 0.5149, 0.1108], ["O", 0.2524, 0.7454, 0.5355], ["O", 0.0046, 0.7522, 0.5866], ["O", 0.3021, 0.1896, 0.2371], ["O", 0.3558, 0.0385, 0.0609], ["O", 0.6502, 0.8539, 0.3108], ["O", 0.7403, 0.6649, 0.3757], ["O", 0.2918, 0.3609, 0.0791], ["O", 0.5918, 0.4816, 0.4962], ["O", 0.4159, 0.237, 0.9146], ["O", 0.7555, 0.2594, 0.255], ["O", 0.1313, 0.7681, 0.7781], ["O", 0.3853, 0.8172, 0.7184], ["O", 0.0293, 0.1946, 0.8285], ["O", 0.7714, 0.9031, 0.0453], ["O", 0.1752, 0.3765, 0.3947], ["O", 0.8492, 0.6982, 0.0996], ["Ta", 0.512, 0.4662, 0.3488], ["Ta", 0.2091, 0.9819, 0.0039], ["O", 0.6909, 0.7309, 0.6245], ["O", 0.2756, 0.846, 0.9485], ["O", 0.2685, 0.6141, 0.7225], ["O", 0.6446, 0.5039, 0.2645], ["Ta", 0.7582, 0.9492, 0.239], ["O", 0.6552, 0.3184, 0.8823], ["Ta", 0.7752, 0.3954, 0.9655], ["Ta", 0.9068, 0.1287, 0.7216], ["O", 0.4696, 0.7112, 0.9037], ["Si", 0.0945, 0.2464, 0.9459], ["O", 0.8032, 0.8812, 0.497], ["O", 0.6357, 0.6838, 0.1343], ["O", 0.8043, 0.4657, 0.1128], ["O", 0.8084, 0.5419, 0.7135], ["Ta", 0.3921, 0.8238, 0.5569], ["O", 0.051, 0.533, 0.7068], ["O", 0.2708, 0.6119, 0.9782], ["O", 0.0523, 0.9233, 0.4304], ["Ta", 0.6146, 0.1733, 0.2851], ["O", 0.3087, 0.1916, 0.486]]}, "structure_after_r2scan": {"lattice_angstrom": [[11.479, -0.196, -0.086], [-0.196, 12.105, -0.101], [-0.086, -0.101, 10.973]], "sites_fractional": [["O", 0.9854, 0.0473, 0.6134], ["O", 0.5688, 0.9179, 0.5334], ["O", 0.3317, 0.4022, 0.6794], ["Si", 0.0303, 0.8467, 0.8287], ["Ta", 0.7142, 0.6304, 0.7509], ["O", 0.861, 0.06, 0.8682], ["O", 0.0116, 0.1506, 0.3126], ["Ta", 0.5471, 0.2089, 0.8145], ["O", 0.1249, 0.3134, 0.6314], ["O", 0.8063, 0.2379, 0.0356], ["Ta", 0.6525, 0.7777, 0.4645], ["O", 0.5244, 0.1023, 0.6802], ["O", 0.0284, 0.2697, 0.0778], ["Ta", 0.3643, 0.1984, 0.08], ["O", 0.2048, 0.0007, 0.2933], ["O", 0.4921, 0.7285, 0.4769], ["O", 0.0866, 0.9623, 0.107], ["O", 0.8841, 0.0764, 0.1511], ["O", 0.5248, 0.3175, 0.3138], ["O", 0.4782, 0.0638, 0.3197], ["Ta", 0.767, 0.0785, 0.0032], ["Ta", 0.3076, 0.7219, 0.8595], ["O", 0.3991, 0.5282, 0.2439], ["O", 0.9038, 0.2859, 0.6723], ["O", 0.1625, 0.5191, 0.1907], ["O", 0.6343, 0.1027, 0.907], ["O", 0.7141, 0.052, 0.3756], ["O", 0.388, 0.4308, 0.4754], ["Ta", 0.0296, 0.3822, 0.7514], ["O", 0.5523, 0.5636, 0.748], ["Ta", 0.9491, 0.8891, 0.5553], ["O", 0.5195, 0.2109, 0.128], ["Ta", 0.485, 0.4508, 0.6384], ["O", 0.5508, 0.3224, 0.6836], ["Si", 0.8276, 0.7908, 0.9995], ["Ta", 0.2544, 0.3347, 0.5301], ["Ta", 0.6268, 0.0697, 0.5521], ["O", 0.1216, 0.567, 0.4709], ["O", 0.5977, 0.1958, 0.4666], ["Ta", 0.7851, 0.5997, 0.2265], ["O", 0.7581, 0.0989, 0.6494], ["O", 0.9657, 0.3653, 0.2948], ["Ta", 0.0331, 0.0012, 0.2709], ["Ta", 0.5697, 0.6103, 0.9802], ["Ta", 0.0713, 0.4884, 0.3255], ["Ta", 0.9157, 0.2388, 0.2038], ["O", 0.9347, 0.5759, 0.2968], ["O", 0.1366, 0.3701, 0.8902], ["O", 0.9307, 0.867, 0.7279], ["O", 0.195, 0.1586, 0.9826], ["O", 0.3415, 0.9663, 0.496], ["O", 0.9584, 0.8085, 0.9478], ["O", 0.6588, 0.0596, 0.1515], ["O", 0.4638, 0.5007, 0.0165], ["O", 0.6998, 0.5287, 0.9148], ["O", 0.7408, 0.7343, 0.8929], ["O", 0.9071, 0.4088, 0.8771], ["Ta", 0.326, 0.0808, 0.3707], ["Ta", 0.1375, 0.655, 0.6176], ["O", 0.1052, 0.9636, 0.8509], ["O", 0.8966, 0.9001, 0.2665], ["Ta", 0.3083, 0.5007, 0.0998], ["O", 0.2549, 0.7486, 0.5332], ["O", 0.0172, 0.7482, 0.5598], ["O", 0.3068, 0.1892, 0.2388], ["O", 0.351, 0.0404, 0.0504], ["O", 0.6389, 0.8479, 0.2983], ["O", 0.7393, 0.6764, 0.3748], ["O", 0.2984, 0.3504, 0.0724], ["O", 0.5844, 0.5007, 0.5081], ["O", 0.414, 0.2197, 0.8975], ["O", 0.7583, 0.2451, 0.265], ["O", 0.1233, 0.7545, 0.7828], ["O", 0.3812, 0.8273, 0.7282], ["O", 0.0247, 0.2046, 0.8365], ["O", 0.7693, 0.9081, 0.0458], ["O", 0.1716, 0.3733, 0.3914], ["O", 0.8409, 0.7108, 0.1158], ["Ta", 0.5167, 0.4635, 0.3491], ["Ta", 0.2016, 0.9842, 0.9947], ["O", 0.6883, 0.7301, 0.626], ["O", 0.2591, 0.843, 0.9642], ["O", 0.2764, 0.6267, 0.723], ["O", 0.6554, 0.5015, 0.2758], ["Ta", 0.7442, 0.9518, 0.2454], ["O", 0.6506, 0.3167, 0.8916], ["Ta", 0.7785, 0.3931, 0.969], ["Ta", 0.9102, 0.1367, 0.7201], ["O", 0.4661, 0.7152, 0.9168], ["Si", 0.1006, 0.2525, 0.9541], ["O", 0.7984, 0.8792, 0.4972], ["O", 0.6297, 0.6541, 0.1253], ["O", 0.8086, 0.4661, 0.1181], ["O", 0.824, 0.5505, 0.6956], ["Ta", 0.3916, 0.8334, 0.5608], ["O", 0.0624, 0.5251, 0.6994], ["O", 0.2699, 0.61, 0.9808], ["O", 0.0466, 0.9383, 0.4282], ["Ta", 0.607, 0.1783, 0.2841], ["O", 0.3037, 0.1924, 0.4947]]}, "run_times": ["r²SCAN and HSE06 on the channel's crystal in our DFT code (4 atoms): 11 s on 16 vCPUs (Intel Xeon).", "melt, quench and vibrations of the glass with PET-MAD, 6 runs (100 atoms): 1,555 to 1,980 s each on 4 vCPUs (AMD EPYC).", "r²SCAN relaxation of the glass in our DFT code, 6 runs (100 atoms): 198 to 371 s each on 16 vCPUs (AMD EPYC, Intel Xeon).", "levels of the glass in our DFT code, once with HSE06 and twice with dielectric-dependent PBE0, 6 runs (100 atoms): 230 to 503 s each on 16 vCPUs (AMD EPYC, Intel Xeon).", "melt and quench of the insulator on the channel with PET-MAD, 10 runs (284 atoms): 719 to 1,578 s each on 16 vCPUs (AMD EPYC, Intel Xeon).", "r²SCAN relaxation of the stack in our DFT code, 10 runs (374 atoms): 384 to 669 s each on 16 vCPUs (AMD EPYC, Intel Xeon)."]}